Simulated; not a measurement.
{"formula": "Ag6GaSn", "space_group": "P4/mmm", "property": "relaxed structure and formation energy", "method": {"name": "r²SCAN", "program": "dft", "known_error": "On alloys and other crystals with few anions or none in our tests, it missed measured formation enthalpies by 0.05 eV per atom and volumes by 1.5% on average. Its competing phases and elements may have used any of our builds. Put on one zero, their energies agreed within 0.13 meV per atom in nine of ten, but about one magnetic run in fifty ended in another state."}, "notes": ["A learned potential took the relaxation's first steps, and DFT finished it. No distortion of lower symmetry was looked for, except any that an order of spins or orbitals brings, so the crystal may be unstable against one.", "The values with spin–orbit coupling rest on a further run, with no atom moved. All the others leave it out.", "The hull is built from a list of measured and predicted phases of these elements, in the same method. Most of those were relaxed by a learned potential and then loosely by DFT, which in a few left the potential's cell as it was.", "In our tests the cohesive energies of 22 transition metals missed by 0.4 eV per atom on average, and a compound carries its elements' errors in proportion.", "The states at the Fermi level are averaged over about 0.1 eV.", "A label such as Ag1 counts that element's sites, in the structure's order.", "The formation energy is relative to fcc Ag, α-Ga and grey Sn.", "Our list of phases has no other structure of this formula, so none was compared.", "r²SCAN puts grey tin, the reference for Sn, about 0.1 eV per atom too far below white tin, the metal (against the real difference in Mehl et al., arXiv:2010.07168). So a metal's formation energy can be about 0.1 eV too high for each Sn atom, as our fit to measured intermetallics also finds, with a wide scatter. That changes its energy above the hull only where elemental Sn is a competing phase."], "structure": {"cell": {"a": 4.146, "c": 8.332}, "sites": [["Ag", "1a", 0, 0, 0], ["Ag", "1b", 0, 0, 0.5], ["Ag", "4i", 0, 0.5, 0.2393], ["Ga", "1c", 0.5, 0.5, 0], ["Sn", "1d", 0.5, 0.5, 0.5]], "relaxed_in": "r²SCAN", "before_relaxation": {"source": "a calculated one from the Alexandria database", "space_group": "P4/mmm", "cell": {"a": 4.329, "c": 7.912}, "sites": [["Ag", "1a", 0, 0, 0], ["Ag", "1b", 0, 0, 0.5], ["Ag", "4i", 0, 0.5, 0.2392], ["Ga", "1c", 0.5, 0.5, 0], ["Sn", "1d", 0.5, 0.5, 0.5]]}}, "values": {"formation_energy_eV_per_atom": 0.039, "energy_above_hull_meV_per_atom": 47, "cohesive_energy_eV_per_atom": 2.88, "band_gap_eV": 0.0, "states_at_fermi_level_per_eV_per_atom": 0.31, "unenhanced_sommerfeld_coefficient_mJ_per_K2_per_mol_of_atoms": 0.72, "density_g_per_cm3": 9.69, "volume_Å3_per_atom": 17.9, "magnetic_order": "none", "formation_energy_with_spin_orbit_eV_per_atom": 0.039, "band_gap_with_spin_orbit_eV": 0.0, "states_at_fermi_level_with_spin_orbit_per_eV_per_atom": 0.31, "dimensions_of_bonding": 3, "is_polar": false, "nearest_neighbours_Å": {"Ag–Ag": 2.88, "Ag–Ga": 2.88, "Ag–Sn": 2.93}, "neighbours": {"Ag1": "8 Ag at 2.88 Å and 4 Ga at 2.93 Å [cuboctahedron]", "Ag2": "4 Sn at 2.93 Å and 8 Ag at 3.00 Å [cuboctahedron]", "Ag3": "8 Ag (2 at 2.88, 4 at 2.93 and 2 at 3.00 Å), 2 Ga at 2.88 Å and 2 Sn at 3.00 Å [cuboctahedron]", "Ga": "12 Ag (8 at 2.88 and 4 at 2.93 Å) [cuboctahedron]", "Sn": "12 Ag (4 at 2.93 and 8 at 3.00 Å) [cuboctahedron]"}, "lowest_mixture_of_other_formulas": [{"formula": "Ag7Ga2", "space_group": "P-62m", "share_of_atoms": 0.562, "formation_energy_eV_per_atom": -0.014, "structure_is_by_analogy": true}, {"formula": "Ag", "share_of_atoms": 0.312}, {"formula": "Sn", "share_of_atoms": 0.125}], "energy_above_that_mixture_meV_per_atom": 47}, "notes_on_the_results": {"notes": ["No lower state came from starting with parallel spins."]}, "run_times": {"relaxation_and_ground_state": ["The learned potential PET-MAD, first guess at the structure, which DFT may not use (8 atoms): 10 s on 4 vCPUs (Intel Xeon).", "r²SCAN single point, 5 runs (8 atoms): from 7 s (216 k-points, light settings) to 20 s (576 k-points) on 4 vCPUs (AMD EPYC), summing to 59 s.", "r²SCAN relaxation (8 atoms, 294 k-points, 6 steps): 28 s on 4 vCPUs (AMD EPYC).", "r²SCAN relaxation (8 atoms, 576 k-points, 8 steps): 17 s on 16 vCPUs (AMD EPYC).", "r²SCAN single point with band energies (8 atoms, 294 k-points, bands at 160 k-points): 17 s on 4 vCPUs (AMD EPYC).", "r²SCAN single point with density of states (8 atoms, 128 k-points, 1,024-point k-mesh for the density of states): 22 s on 4 vCPUs (AMD EPYC).", "r²SCAN+SOC single point with density of states (8 atoms, 128 k-points, 1,024-point k-mesh for the density of states): 17 s on 16 vCPUs (AMD EPYC).", "Together these used 18 vCPU-minutes."]}}